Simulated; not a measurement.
{"material": "amorphous Hf₅₅Sc₂₅Al₂₀ oxynitride with 50% N", "nominal_atomic_percent": {"Al": 8.26, "Hf": 22.73, "N": 29.34, "O": 29.34, "Sc": 10.33}, "how_its_cells_were_made": "The learned potential PET-MAD-S 1.6 cooled 6 melts of about 100 atoms (starting temperature 4000 to 4500 K) at 95 to 270 K/ps, with its pressure corrected to DFT's, to 45% of their starting temperature, and then to 300 K in a few ps. VASP, in r²SCAN+rVV10 without spin, then relaxed each glass's atoms and volume at 0 K. Springs kept the hot anions from pairing. So fast a quench leaves more disorder than a real glass has, and the composition may really crystallise or unmix.", "cells": 6, "density": {"method": "The volume that VASP's r²SCAN+rVV10 gave after the learned potential's quench.", "known_error": "It was 4% from the measured density (root mean square) in 45 oxide glasses and dense films.", "g_per_cm3": 7.32}, "thermal_conductivity": {"method": "Calculated by the harmonic theory of Allen and Feldman, in r²SCAN+rVV10 without spin, by our plane-wave PAW DFT code. That relaxed each cell's atoms again at its volume, to 0.003 eV/Å, and found its force constants by perturbation theory, at 500 eV and Γ. They were interpolated to 4×4×4 wavevectors, with the long-ranged forces of the Born charges. A mode's diffusivity sums its couplings to the others by the heat flux, and we gave that sum's delta function a Gaussian's standard deviation of 1.2 to 1.3 meV, which is four spacings of the lower half of the modes. The modes have Bose–Einstein statistics, and the structure is frozen at every temperature. Anharmonicity, the long free paths of sound waves, any electrons' heat and a film's interfaces are left out.", "known_error": "It usually reads low, and it failed its check on films. For about 55 bulk oxide glasses at room temperature, it gave a median 0.8 of the measured value, and 0.65 to 1.1 for eight in ten. About a quarter of those were measured as diffusivities, which we multiplied by our own heat capacities. For 19 oxide and nitride films the median was 0.8 too, but that range was 0.5 to 1.6, and it predicted the changes between one laboratory's films no better than assuming none. In–Zn and In–Ga–Zn oxides read 0.45 to 0.75, and no oxide of Hf or Zr could be checked. Other temperatures are nearly unchecked, and the cold values can be much lower still, as Si₃N₄'s was at 100 K.", "numerical_tests": "In tests on three to fourteen oxide cells each, other k-points, a higher cutoff or HSE06 moved the value at 300 K by under 2%. Twice the atoms moved Al₂O₃'s by 2%, and SiO₂'s by −1 ± 8%. VASP's force constants, with our own sum, agreed within 3% in two cells.", "cautions": ["Some of these results are doubtful; see the notes after them."], "at_300_k_w_per_m_k": 0.786, "its_standard_error_over_the_cells": 0.01, "by_cell_at_300_k_w_per_m_k": {"1": 0.822, "2": 0.744, "3": 0.751, "4": 0.8, "5": 0.791, "6": 0.807}, "thermal_diffusivity_at_300_k_mm2_per_s": 0.33, "by_temperature_w_per_m_k": {"100 K": 0.369, "150 K": 0.517, "200 K": 0.634, "250 K": 0.722, "300 K": 0.786, "400 K": 0.868, "500 K": 0.914, "600 K": 0.943}, "notes_on_the_results": {"cautions": ["In cell 1, the Bragg reflections are near or over our limit for a glass, so there may be some crystalline order."]}}, "minimum_thermal_conductivity": {"method": "Cahill and Pohl's formula, for comparison, with the speeds of sound from Voigt's averages of VASP's r²SCAN+rVV10 elastic constants. For those a learned potential proposed how the ions follow a strain.", "known_error": "For about 75 oxides and nitrides, the value at 300 K was a median 1.0 times the measured one, and 0.7 to 1.6 for eight in ten. Such cells' Young's moduli average about a fifth under the measured ones, so the speeds are probably a tenth low.", "longitudinal_and_transverse_speeds_km_per_s": [5.36, 2.78], "at_300_k_w_per_m_k": 0.98, "at_high_temperature_w_per_m_k": 1.1}, "thermodynamics": {"method": "Our harmonic sums over the same r²SCAN+rVV10 modes of our DFT code, at constant volume.", "known_error": "They weren't checked against measurements. They leave out anharmonicity, expansion, the glass transition and the configurational entropy.", "heat_capacity_j_per_g_k": {"100 K": 0.129, "150 K": 0.197, "200 K": 0.252, "250 K": 0.294, "300 K": 0.326, "400 K": 0.367, "500 K": 0.391, "600 K": 0.406}, "vibrational_entropy_at_300_k_j_per_k_and_mole_of_atoms": 18.8, "zero_point_energy_mev_per_atom": 72.5}, "vibrations": {"method": "Our sums over the same harmonic r²SCAN+rVV10 modes and Allen–Feldman diffusivities of our DFT code, with the cells pooled. A participation ratio is 1 where all atoms share a mode's energy equally.", "known_error": "They weren't checked against measurements. In four cells of various glasses, VASP's wavenumbers agreed within about 5 cm⁻¹ (root mean square). So small a cell describes the lowest band poorly, and overstates a localised mode's participation ratio.", "columns": ["per cent of the modes", "their mean diffusivity in mm²/s", "per cent of the conductivity at 300 K", "their mean participation ratio at Γ", "per cent of the infrared intensity at Γ, by the Born charges of every cell"], "by_wavenumber_per_cm": {"0 to 50": [1.5, 0.943, 5.8, 0.16, 0.2], "50 to 100": [7.0, 0.495, 14.2, 0.2, 0.6], "100 to 150": [9.5, 0.365, 14.0, 0.23, 1.3], "150 to 200": [8.2, 0.314, 10.1, 0.3, 2.2], "200 to 250": [7.1, 0.277, 7.4, 0.32, 4.0], "250 to 300": [6.9, 0.286, 7.0, 0.34, 7.0], "300 to 350": [7.0, 0.295, 7.0, 0.34, 9.2], "350 to 400": [6.9, 0.293, 6.5, 0.35, 9.4], "400 to 450": [7.0, 0.295, 6.1, 0.34, 14.6], "450 to 500": [6.8, 0.294, 5.5, 0.33, 11.3], "500 to 550": [6.3, 0.283, 4.5, 0.3, 11.5], "550 to 600": [5.7, 0.287, 3.7, 0.3, 9.0], "600 to 650": [4.7, 0.287, 2.8, 0.28, 6.0], "650 to 700": [4.1, 0.277, 2.1, 0.25, 4.0], "700 to 750": [3.7, 0.279, 1.7, 0.22, 3.4], "750 to 800": [3.4, 0.233, 1.2, 0.18, 2.4], "800 to 850": [2.5, 0.143, 0.5, 0.1, 1.8], "850 to 900": [1.2, 0.1, 0.1, 0.06, 1.2], "900 to 950": [0.5, 0.06, 0.0, 0.03, 0.8], "950 to 1000": [0.1, 0.012, 0.0, 0.02, 0.1]}}, "dielectric_response": {"method": "Perturbation theory in r²SCAN+rVV10 by our DFT code, on a shifted 2×2×2 mesh, with the ions' part from the harmonic modes at Γ. One soft mode can dominate that part in a cell, so these are medians over every cell.", "known_error": "These weren't themselves checked against measurements. In 356 oxide cells both constants were a median 2% above those of a method in VASP, whose static constant erred by about 25% against measured oxides. That one was 1.6 to 1.8 times too high for five of nine films with much La or Zr, and only 0.4 to 0.6 of the four highest measured constants, those of Nb₂O₅, SrTa₂O₆, LaLuO₃ and a bismuth borate.", "electronic_dielectric_constant": 5.39, "static_dielectric_constant": 22.3, "mean_born_charges_e": {"Al": 2.89, "Hf": 4.64, "N": -3.11, "O": -2.59, "Sc": 3.67}}, "notes_on_the_results": {"remarks": ["1 of the 6 melts showed Bragg peaks at first, and ended amorphous only when cooled again, faster."]}, "run_times": ["r²SCAN+rVV10 relaxation, perturbation theory with a field and Allen–Feldman sums in our DFT code, 6 runs (97 to 104 atoms): 663 to 913 s each on 16 vCPUs (AMD EPYC)."]}